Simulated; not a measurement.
{"formula": "Ga2O3", "space_group": "R-3c", "property": "a dopant's or impurity's charge states, levels and formation energy", "of": {"defect": "Si on O's site"}, "series": ["Guests on O's site in Ga2O3 (R-3c)", "Si on O's site in different crystals"], "results": {"r²SCAN": {"method": {"name": "r²SCAN supercell at one k-point, searched from several starting structures in PBEsol, corrected for its size, and set against HSE06's band edges, with the energies of the states that are stable or nearly so from a larger supercell of 190 atoms", "program": "VASP 6.6.1 for the supercells and the alignment of the band edges, and our DFT code for the host's permittivities, gap in HSE06 and competing phases, with our own scripts for the search, the relaxations and the size correction", "known_error": "As it's run here, against 16 measured levels of s and p elements on a site (12 in Si or Ge), this method was 0.09 eV off on average, or 7% of the gap (34% at worst), where guessing mid-gap is 31% off. That passed our mark. It gave no value for 2 more. The tests of the method as it's run here weren't blind: the calculation, and our rules for which values count, were refined after results on those cases had been seen, though nothing was fitted to them. Formation energies were checked only for 8 interstitial 3d metals in Si, and were 0.43 eV (16%) from measured ones on average, and mostly too low.", "formation_energies": "They are VASP's, all lowered by 0.36 eV, which is our DFT code's difference from it on single points at a charge of +4, each with its own elements. That is because VASP's PAW files here are lighter. At a charge of +6 the shifted energy still lies about 0.20 eV above our DFT code's. The codes' difference can change with the guest's valence and bonds, so at another charge most of that shift may not apply."}, "values": {"host_band_gap_in_HSE06_eV": 4.64, "stable_charges": [6, 4, 2, 0, -2], "further_charges_may_be_stable": true, "transition_levels": [{"charges": "+6/+4", "above_valence_band_eV": 2.23, "below_conduction_band_eV": 2.41}, {"charges": "+4/+2", "above_valence_band_eV": 3.84, "below_conduction_band_eV": 0.79}, {"charges": "+2/0", "above_valence_band_eV": 4.03, "below_conduction_band_eV": 0.61}, {"charges": "0/-2", "above_valence_band_eV": 4.64, "below_conduction_band_eV": 0.0}], "formation_energy_with_fermi_level_at_valence_band_top_eV": {"+6": -12.02, "+5": -9.57, "+4": -7.56, "+3": -3.34, "+2": 0.13, "0": 8.18, "-1": 12.97, "-2": 17.45}, "formation_energy_with_fermi_level_in_mid_gap_eV": 1.72, "growth_for_these_energies": {"favours_the_defect": "most", "chemical_potentials_from_elements_at_0_K_eV": {"Si": -2.39, "O": -3.34}, "in_equilibrium_with": ["solid GaO from our own calculations", "solid SiO₂ from the Materials Project"]}, "capture_of_a_carrier": {"charge_before": 5, "captures": "hole", "zero_phonon_line_eV": 2.45, "relaxation_energy_eV": 1.34, "mean_phonon_energy_meV": 46, "huang_rhys_factor": 29.3, "classical_barrier_to_nonradiative_capture_eV": 0.23, "emission_peak_if_radiative_eV": 1.11, "emission_width_at_300_K_eV": 0.69}}, "bader_charges": {"method": "Bader's partition of r²SCAN's density in our DFT code, on VASP's structures and spins, in units of e. They are usually much smaller than formal charges.", "doubt": "For this defect, or for many in silicon, our DFT code warned of the partition, or left some electrons in basins without a nucleus. So all these charges may be far off.", "by_the_cell's_charge": {"+6": {"guest": 3.32, "atom_that_it_replaces": -1.34, "nearest_neighbours": [{"element": "O", "count": 6, "mean_charge": -1.45, "in_the_perfect_crystal": -1.34}]}, "+4": {"guest": 3.32, "atom_that_it_replaces": -1.34, "nearest_neighbours": [{"element": "O", "count": 6, "mean_charge": -1.46, "in_the_perfect_crystal": -1.34}]}, "+2": {"guest": 1.43, "atom_that_it_replaces": -1.34, "nearest_neighbours": [{"element": "O", "count": 2, "mean_charge": -1.5, "in_the_perfect_crystal": -1.34}]}, "0": {"guest": 0.95, "atom_that_it_replaces": -1.34, "nearest_neighbours": [{"element": "Ga", "count": 1, "mean_charge": 0.94, "in_the_perfect_crystal": 2.01}, {"element": "O", "count": 1, "mean_charge": -1.47, "in_the_perfect_crystal": -1.34}]}, "−2": {"guest": 0.66, "atom_that_it_replaces": -1.34, "nearest_neighbours": [{"element": "Ga", "count": 4, "mean_charge": 1.22, "in_the_perfect_crystal": 2.01}]}}}, "second_code": {"method": "Our DFT code repeated the stable states in r²SCAN as single points on VASP's structures and spins, with its own PAW files and its own energies of the elements. It then searched each for a lower electronic state, with the spin free and the atoms held. The structures, the band edges, any change in a larger supercell and any hydrogen-like estimate are taken from the first calculation, so those aren't checked.", "levels_above_valence_band": {"(+6/+4)": {"VASP_eV": 2.23, "dft_eV": 2.33, "difference_as_percent_of_the_gap": 2.2}, "(+4/+2)": {"VASP_eV": 3.84, "dft_eV": 3.88, "difference_as_percent_of_the_gap": 0.8}, "(0/−2)": {"VASP_eV": 4.64, "dft_eV": 4.63, "difference_as_percent_of_the_gap": -0.2}}, "formation_energy_from_the_elements_in_mid_gap": {"dft_eV": 2.66, "difference_as_percent": -11.8}, "search_by_charge": {"+6": "It found no state more than 0.05 eV lower.", "+4": "It found no state more than 0.05 eV lower.", "+2": "It found no state more than 0.05 eV lower.", "0": "It found no state more than 0.05 eV lower.", "−2": "It found no state more than 0.05 eV lower."}}, "g0w0": {"method": "Our DFT code ran G₀W₀ from r²SCAN, without spin–orbit coupling, on the host's own cell, with a k-mesh of 3×3×3, and on the defect's closed shells, with the supercell's 80 sites and one k-point. A closed shell's quasiparticle gives the level with the atoms held, and our own code corrects that for the cell's size, taking its charge as a point. VASP's energy of the relaxation that follows is added where an electron leaves, and subtracted where one arrives. A level that takes several electrons at once is the mean of its steps. These levels weren't converged in the cell's size or checked against measurements, and a d or f level can depend strongly on the functional from which G₀W₀ starts.", "host's_gap_eV": 5.32, "levels": {"(+6/+4)": {"r²SCAN's_level_as_percent_of_HSE06's_gap": 48, "G₀W₀'s_level_above_its_valence_band_eV": 2.4, "as_percent_of_its_gap": 45, "steps": [{"from_charge": 6, "to_charge": 5, "G₀W₀'s_level_with_the_atoms_held_eV": 3.85, "r²SCAN's_relaxation_energy_eV": 1.0, "change_in_a_larger_supercell_eV": -0.06}, {"from_charge": 4, "to_charge": 5, "G₀W₀'s_level_with_the_atoms_held_eV": 0.63, "r²SCAN's_relaxation_energy_eV": 1.44, "change_in_a_larger_supercell_eV": -0.07}]}}}}, "HSE06": {"method": {"name": "HSE06 supercell at one k-point, with the atoms relaxed from where r²SCAN left them after a search in PBEsol, and corrected for its size, with r²SCAN's changes of energy in a larger supercell of 190 atoms", "program": "Our DFT code, after the semilocal runs in VASP 6.6.1, with our own scripts for the search, the relaxations and the size correction", "known_error": "As it's run here, against 18 measured levels of s and p elements on a site (13 in Si or Ge), this method was 0.08 eV off on average, or 9% of the gap (36% at worst), and mostly too high, where guessing mid-gap is 32% off. That passed our mark. The tests of the method as it's run here weren't blind: the calculation, and our rules for which values count, were refined after results on those cases had been seen, though nothing was fitted to them."}, "values": {"host_band_gap_eV": 4.64, "stable_charges": null, "transition_levels": [{"charges": "+6/+4", "above_valence_band_eV": 2.39, "below_conduction_band_eV": 2.25}, {"charges": "+4/+2", "above_valence_band_eV": 3.94, "below_conduction_band_eV": 0.69}, {"charges": "+2/0", "above_valence_band_eV": null, "below_conduction_band_eV": null}, {"charges": "0/-2", "above_valence_band_eV": 4.63, "below_conduction_band_eV": 0.01}]}}, "DD-RSH-CAM": {"method": {"name": "DD-RSH-CAM supercell at one k-point, with the atoms relaxed from where r²SCAN left them after a search in PBEsol, and corrected for its size, with r²SCAN's changes of energy in a larger supercell of 190 atoms", "program": "Our DFT code, after the semilocal runs in VASP 6.6.1, with our own scripts for the search, the relaxations and the size correction", "known_error": "As it's run here, against 16 measured levels of s and p elements on a site (13 in Si or Ge), this method was 0.10 eV off on average, or 10% of the gap (42% at worst), and mostly too high, where guessing mid-gap is 31% off. That passed our mark. It gave no value for 2 more. The tests of the method as it's run here weren't blind: the calculation, and our rules for which values count, were refined after results on those cases had been seen, though nothing was fitted to them."}, "values": {"host_band_gap_eV": 5.89, "stable_charges": null, "transition_levels": [{"charges": "+6/+4", "above_valence_band_eV": 3.38, "below_conduction_band_eV": 2.51}, {"charges": "+4/+2", "above_valence_band_eV": 4.85, "below_conduction_band_eV": 1.04}, {"charges": "+2/0", "above_valence_band_eV": null, "below_conduction_band_eV": null}, {"charges": "0/-2", "above_valence_band_eV": 5.57, "below_conduction_band_eV": 0.32}]}}}, "formation_energy_from_the_elements_in_mid_gap": {"about": "The guest comes from its element at 0 K, and any atom that it replaces returns to its own, so no compound limits their chemical potentials. The Fermi level is in the middle of HSE06's gap, and each method has its own lowest charge there. The elements have r²SCAN's structures and magnetic orders in each method, but for weak moments and moves worth under 0.05 eV, and any change that r²SCAN found in a larger supercell is added in each. Unless it's noted otherwise, the r²SCAN and rev-vdW-DF2 values are VASP's, shifted by our DFT code's difference from it on single points in r²SCAN. The HSE06 value comes from the same code and supercells as its levels, with no dispersion forces. The rev-vdW-DF2 value comes from single points in VASP on r²SCAN's structures and spins, at each charge within 0.5 eV of the lowest in r²SCAN. HSE06's and rev-vdW-DF2's formation energies haven't been checked against measurements. The shift of VASP's values is 0.36 eV downwards.", "r²SCAN": {"program": "VASP, shifted towards our DFT code", "charge": 4, "energy_eV": 2.66}, "HSE06": {"no_value": "It isn't settled in this method."}, "rev-vdW-DF2": {"program": "VASP, shifted towards our DFT code", "charge": 4, "energy_eV": 2.44}, "agreement": {"on_the_sign": "they agree", "spread_eV": 0.22, "spread_as_percent_of_the_mean_size": 9}}, "explaining_quantities": {"about": "These are for the first supercell, and the charges that came out stable, except those whose energy is only an estimate. Each functional relaxes from the last one's structure, and stops once it's predicted to gain under 8 meV more (16 in r²SCAN, after its first step), so distances may be a few hundredths of an Å off its own minimum, or still the last one's. One k-point can split bonds that should be equal, by as much as 6% for a soft centre in a narrow gap, and so a splitting of that size doesn't show a real distortion. A guest's move off its site may be false too. Orbitals are Kohn–Sham ones at the supercell's one k-point, which misses the band edges, and count from that functional's own valence-band top with no correction for the cell's charge, so they aren't transition levels. The nearest atoms needn't all be bonded.", "host_band_edges_on_r²SCAN's_structure_with_the_mean_potentials_aligned": {"r²SCAN": {"valence_band_top_eV": 0.0, "conduction_band_bottom_eV": 3.54}, "HSE06": {"valence_band_top_eV": -0.8, "conduction_band_bottom_eV": 3.83}}, "host_static_permittivity_in_r²SCAN_principal_values": [12.3, 12.3, 18.1], "r²SCAN": {"moments_and_shares": "within VASP's atomic spheres", "nearest_atoms_of_the_replaced_atom_Å": {"Ga": [1.93, 1.93, 2.07, 2.07]}, "by_charge": {"+6": {"nearest_atoms_Å": {"O": [1.78, 1.79, 1.79, 1.8, 1.81, 1.81]}, "guest_off_its_site_Å": 2.05, "largest_move_of_a_host_atom_Å": 2.82, "the_cell's_moment_μB": 0, "highest_filled_orbital": {"eV": -0.14, "percent_on_the_guest": 0}, "lowest_empty_orbital": {"eV": 3.7, "percent_on_the_guest": 0}}, "+4": {"nearest_atoms_Å": {"O": [1.78, 1.78, 1.79, 1.81, 1.81, 1.82]}, "guest_off_its_site_Å": 2.05, "largest_move_of_a_host_atom_Å": 2.8, "the_cell's_moment_μB": 0, "highest_filled_orbital": {"eV": 1.37, "percent_on_the_guest": 0}, "lowest_empty_orbital": {"eV": 4.6, "percent_on_the_guest": 0}}, "+2": {"nearest_atoms_Å": {"O": [1.71, 1.73], "Ga": [2.2, 2.25]}, "guest_off_its_site_Å": 1.25, "largest_move_of_a_host_atom_Å": 0.53, "the_cell's_moment_μB": 0, "highest_filled_orbital": {"eV": 2.38, "percent_on_the_guest": 16}, "lowest_empty_orbital": {"eV": 4.48, "percent_on_the_guest": 4}}, "0": {"nearest_atoms_Å": {"O": [1.79], "Ga": [2.16, 2.21, 2.25]}, "guest_off_its_site_Å": 0.87, "largest_move_of_a_host_atom_Å": 0.64, "the_cell's_moment_μB": 0, "highest_filled_orbital": {"eV": 2.63, "percent_on_the_guest": 20}, "lowest_empty_orbital": {"eV": 4.89, "percent_on_the_guest": 3}}, "-2": {"nearest_atoms_Å": {"Ga": [2.15, 2.15, 2.2, 2.22]}, "guest_off_its_site_Å": 0.06, "largest_move_of_a_host_atom_Å": 0.32, "the_cell's_moment_μB": 0, "highest_filled_orbital": {"eV": 3.08, "percent_on_the_guest": 23}, "lowest_empty_orbital": {"eV": 5.07, "percent_on_the_guest": 2}}}}, "HSE06": {"moments_and_shares": "Hirshfeld's and Voronoi's, in our DFT code", "nearest_atoms_of_the_replaced_atom_Å": {"Ga": [1.93, 1.93, 2.07, 2.07]}, "by_charge": {"+6": {"is_settled": false, "nearest_atoms_Å": {"O": [1.78, 1.79, 1.79, 1.79, 1.8, 1.81]}, "guest_off_its_site_Å": 2.05, "largest_move_of_a_host_atom_Å": 2.81, "the_cell's_moment_μB": 0, "highest_filled_orbital": {"eV": -0.15, "percent_on_the_guest": 0}, "lowest_empty_orbital": {"eV": 5.01, "percent_on_the_guest": 0}}, "+4": {"is_settled": false, "nearest_atoms_Å": {"O": [1.77, 1.78, 1.78, 1.8, 1.81, 1.81]}, "guest_off_its_site_Å": 2.05, "largest_move_of_a_host_atom_Å": 2.79, "the_cell's_moment_μB": 0, "highest_filled_orbital": {"eV": 1.87, "percent_on_the_guest": 0}, "lowest_empty_orbital": {"eV": 5.75, "percent_on_the_guest": 0}}, "+2": {"is_settled": false, "nearest_atoms_Å": {"O": [1.7, 1.72], "Ga": [2.22, 2.24]}, "guest_off_its_site_Å": 1.25, "largest_move_of_a_host_atom_Å": 0.56, "the_cell's_moment_μB": 0, "highest_filled_orbital": {"eV": 2.7, "percent_on_the_guest": 24}, "lowest_empty_orbital": {"eV": 5.6, "percent_on_the_guest": 8}}, "0": {"is_settled": false, "nearest_atoms_Å": {"O": [1.78], "Ga": [2.16, 2.24, 2.24]}, "guest_off_its_site_Å": 0.9, "largest_move_of_a_host_atom_Å": 0.64, "the_cell's_moment_μB": 0, "highest_filled_orbital": {"eV": 3.0, "percent_on_the_guest": 29}, "lowest_empty_orbital": {"eV": 6.02, "percent_on_the_guest": 5}}, "-2": {"is_settled": false, "nearest_atoms_Å": {"Ga": [2.16, 2.16, 2.21, 2.22]}, "guest_off_its_site_Å": 0.05, "largest_move_of_a_host_atom_Å": 0.34, "the_cell's_moment_μB": 0, "highest_filled_orbital": {"eV": 3.34, "percent_on_the_guest": 34}, "lowest_empty_orbital": {"eV": 6.17, "percent_on_the_guest": 2}}}}, "DD-RSH-CAM": {"moments_and_shares": "Hirshfeld's and Voronoi's, in our DFT code", "nearest_atoms_of_the_replaced_atom_Å": {"Ga": [1.93, 1.93, 2.07, 2.07]}, "by_charge": {"+6": {"is_settled": false, "nearest_atoms_Å": {"O": [1.77, 1.78, 1.78, 1.78, 1.79, 1.8]}, "guest_off_its_site_Å": 2.05, "largest_move_of_a_host_atom_Å": 2.8, "the_cell's_moment_μB": 0, "highest_filled_orbital": {"eV": -0.16, "percent_on_the_guest": 0}, "lowest_empty_orbital": {"eV": 6.3, "percent_on_the_guest": 0}}, "+4": {"is_settled": false, "nearest_atoms_Å": {"O": [1.76, 1.77, 1.77, 1.79, 1.79, 1.8]}, "guest_off_its_site_Å": 2.06, "largest_move_of_a_host_atom_Å": 2.79, "the_cell's_moment_μB": 0, "highest_filled_orbital": {"eV": 2.35, "percent_on_the_guest": 0}, "lowest_empty_orbital": {"eV": 7.09, "percent_on_the_guest": 0}}, "+2": {"is_settled": false, "nearest_atoms_Å": {"O": [1.68, 1.7], "Ga": [2.23, 2.26]}, "guest_off_its_site_Å": 1.25, "largest_move_of_a_host_atom_Å": 0.58, "the_cell's_moment_μB": 0, "highest_filled_orbital": {"eV": 3.12, "percent_on_the_guest": 26}, "lowest_empty_orbital": {"eV": 6.95, "percent_on_the_guest": 7}}, "0": {"is_settled": false, "nearest_atoms_Å": {"O": [1.77], "Ga": [2.18, 2.24, 2.25]}, "guest_off_its_site_Å": 0.9, "largest_move_of_a_host_atom_Å": 0.66, "the_cell's_moment_μB": 0, "highest_filled_orbital": {"eV": 3.35, "percent_on_the_guest": 30}, "lowest_empty_orbital": {"eV": 7.35, "percent_on_the_guest": 5}}, "-2": {"is_settled": false, "nearest_atoms_Å": {"Ga": [2.18, 2.18, 2.22, 2.22]}, "guest_off_its_site_Å": 0.04, "largest_move_of_a_host_atom_Å": 0.37, "the_cell's_moment_μB": 0, "highest_filled_orbital": {"eV": 3.83, "percent_on_the_guest": 36}, "lowest_empty_orbital": {"eV": 7.51, "percent_on_the_guest": 2}}}}}, "structure": {"host": {"relaxed_in": "r²SCAN", "relaxed_by": "our DFT code", "cell": {"a": 4.986, "c": 13.444}, "sites": [["Ga", "12c", 0, 0, 0.1446], ["O", "18e", 0.3036, 0, 0.25]], "starting_structure": "a measured one from the Crystallography Open Database"}, "defect_in_r²SCAN": {"supercell_vectors_Å": [[-4.986, -8.635, 0.0], [-9.971, 0.0, 0.0], [-4.986, -2.878, -8.962]], "the_16_nearest_atoms_from_the_guest_by_charge_Å": {"+6": [["O", -0.73, 1.25, -1.04], ["O", 0.72, 1.27, 1.03], ["O", -1.47, 0.01, 1.03], ["O", 1.5, -0.03, -1.0], ["O", -0.71, -1.31, -1.03], ["O", 0.73, -1.32, 1.0], ["Ga", 0.01, -0.02, -2.41], ["Ga", -0.02, 0.08, 2.44], ["Ga", 2.59, -1.3, 0.46], ["Ga", -0.25, -2.93, -0.15], ["Ga", -2.56, 1.48, -0.3], ["Ga", 2.54, 1.53, -0.3], ["Ga", -0.02, 2.97, 0.34], ["Ga", -2.66, -1.43, 0.35], ["O", 1.46, 2.88, -1.08], ["O", -3.23, -0.14, -1.08]], "+4": [["O", -0.69, -1.28, -1.03], ["O", -1.46, 0.03, 1.02], ["O", 0.75, -1.22, 1.07], ["O", -0.73, 1.28, -1.04], ["O", 0.74, 1.31, 1.01], ["O", 1.5, -0.01, -1.02], ["Ga", -0.03, 0.03, -2.42], ["Ga", 0.0, 0.08, 2.43], ["Ga", 2.57, -1.33, 0.4], ["Ga", -2.51, -1.5, 0.31], ["Ga", -2.56, 1.49, -0.33], ["Ga", 2.53, 1.54, -0.32], ["Ga", -0.02, 2.99, 0.31], ["Ga", 0.43, -2.99, -0.66], ["O", -3.21, -0.14, -1.11], ["O", -1.52, -2.83, 1.14]], "+2": [["O", 1.1, -0.34, 1.27], ["O", -1.15, 0.78, 1.02], ["Ga", 0.35, 1.12, -1.86], ["Ga", 0.26, -2.23, -0.22], ["Ga", -2.37, -0.71, 0.6], ["O", 2.24, 0.86, -0.96], ["Ga", 0.36, 1.07, 2.4], ["O", -1.32, -2.01, 1.49], ["O", 2.06, -1.8, -0.91], ["O", -0.52, 2.69, -0.95], ["Ga", 2.89, -0.46, 0.45], ["O", 1.26, 2.4, 1.35], ["O", -2.87, 0.73, -0.9], ["Ga", -2.2, 2.39, -0.15], ["Ga", -2.28, -0.46, -2.42], ["O", 1.07, -0.33, -3.2]], "0": [["O", 1.13, -0.01, -1.4], ["Ga", 0.74, 2.01, 0.25], ["Ga", 0.57, -1.44, 1.58], ["Ga", -2.06, 0.22, -0.86], ["O", -1.3, -1.6, -1.66], ["O", -1.17, 1.67, -1.8], ["O", 2.42, -1.22, 0.76], ["Ga", 0.44, -1.45, -2.47], ["Ga", -2.1, 0.08, 2.1], ["O", 2.48, 1.51, 0.73], ["Ga", 3.02, 0.08, -0.65], ["O", -2.77, -1.21, 0.73], ["O", -0.29, -3.02, 0.72], ["O", -2.77, 1.44, 0.72], ["O", 1.31, 0.0, 3.0], ["Ga", 0.36, 1.61, -2.91]], "-2": [["Ga", 1.1, -1.7, 0.73], ["Ga", 1.1, 1.68, -0.78], ["Ga", -1.58, -0.05, 1.54], ["Ga", -1.58, 0.04, -1.55], ["O", -2.44, 1.44, -0.02], ["O", -2.44, -1.44, -0.03], ["O", -0.64, -1.53, 2.4], ["O", -0.64, 1.52, -2.43], ["O", 1.78, -0.11, 2.35], ["O", 1.78, 0.11, -2.37], ["O", -0.86, 1.69, 2.35], ["O", -0.85, -1.69, -2.37], ["O", 2.84, 1.34, -0.03], ["O", 2.85, -1.36, 0.0], ["O", 0.14, 3.18, -0.01], ["O", 0.14, -3.19, -0.03]]}}}, "notes": {"on all the methods": ["Charges from +6 to −2 were calculated, in a supercell of 80 atoms whose images lie 10.0 Å apart. There, at one mean-value k-point, away from Γ, VASP relaxed 178 defect structures with PBEsol, and then, with r²SCAN, the best at each charge that the defect held. A relaxation stops, often at its first step in the second functional, once it is predicted to gain under 4 meV more in the first or 8 meV in the second (16 after its first step), and that gain is counted. One that runs out of steps may have up to 50 meV left. The size correction (after Kumagai and Oba) uses a static permittivity of 12.3 to 18.1 by axis. Of the structures in PBEsol, 92 began from random distortions, at charges of +6, +5, +4, +3, +2, +1, 0, −1 and −2. Where PBEsol left other forms near the best there, the lowest few were relaxed in r²SCAN too. Last, 13 in PBEsol began from the best structure of a nearby charge, which led to a lower state at a charge of +4. That stage, with its finds carried to nearby charges, lowered the first supercell's own state by 0.44 eV at +4 and 0.07 eV at +2.", "At a charge of +4 and +6 it has moved so far that it is really an interstitial beside a vacancy.", "Only the nearest neighbours are listed, so longer bonds may be left out.", "Every value leaves out spin–orbit coupling, which in r²SCAN hardly changes the host's gap.", "The host was relaxed with its symmetry kept. On a coarser k-mesh that both codes took, VASP's gap with the supercell's PAW files differs from our DFT code's in HSE06 by −0.019 eV (−0.4%), and in DD-RSH-CAM by −0.041 eV (−0.7%). The conduction-band bottom is set by our DFT code's gap, so depths below it from VASP's cells would change by as much against VASP's own.", "DD-RSH-CAM's share of exact exchange comes from the electronic permittivity in r²SCAN, and wasn't made self-consistent. Fitted to the screening in the random-phase approximation on r²SCAN's bands, its inverse range is 1.53 Å⁻¹.", "The search can still miss a lower structure. In 91 settled defects of a random sample, twelve further random starting structures at each charge that they held lowered the least energy at some Fermi level by over 0.1 eV in 11, in r²SCAN's first supercell. The median of those falls was 0.4 eV (17% of the gap), and the largest 1.9 eV. Counting unstable charges too, 27 of 424 states fell by over 0.1 eV. This record's values include no such further random structures.", "At a charge of +4 and +2, the search's last stage replaced its earlier state, for a gain of under 0.5 eV. That earlier state could still be the lower in a larger supercell or a hybrid.", "To scale any error here, 0.1 eV is 2.2% of this crystal's gap in HSE06. The tests and other runs of ours that the methods' notes cite mostly used earlier builds of the programs."], "on r²SCAN": ["Aligned by the mean electrostatic potential, HSE06's valence-band top lies 0.80 eV below r²SCAN's, and its conduction-band bottom 0.29 eV above r²SCAN's, whose gap is 3.54 eV with the supercell's settings. Unless it is said below, a deep level stays put while those edges move, so its depth changes by that edge's shift.", "With r²SCAN, VASP also relaxed the states that are stable or nearly so in a larger supercell, of 190 atoms whose images lie 13.3 Å apart, and corrected them likewise. That changed their energies by +0.19 eV at +6, +0.13 eV at +5, +0.06 eV at +4, −0.01 eV at +3, −0.04 eV at +2, −0.11 eV at 0, −0.26 eV at −1 and −0.37 eV at −2. The results include those changes, while the structures and the relaxation that follows a capture are the first cell's. Any other charge takes the change of the nearest one that was repeated. Counting from the valence-band top, the first cell alone gave (+6/+4) at 2.29 eV; (+4/+2) at 3.90 eV; (+2/0) unsettled at 4.06 eV. A still larger cell might move (0/−2) by up to as much again, either way.", "The level (+6/+4) takes more than one electron at once (negative U), and there the charge +5 lies 0.22 eV higher. The level (+4/+2) takes more than one electron at once (negative U), and there the charge +3 lies 0.38 eV higher. The level (+2/0) is where those two charges cross, but the charge +1 may be stable between them, since the search for a trapped electron found, as its lowest, one that has at most a quarter of its orbital on any one atom, and whose depth this method can't give. Such a carrier can still be a small polaron that one atom shares with its neighbours. By r²SCAN or r²SCAN+rVV10, with the self-interaction taken out, most that we examined had over two thirds of their orbital on seven atoms. The charge of 0 may not be stable at all, since the state at a charge of +1 may lie lower. The level (0/−2) takes more than one electron at once (negative U), and there the charge −1 lies 0.15 eV higher.", "At a charge of −2, it has 4 Ga at 2.15 to 2.22 Å, where O had 4 Ga at 1.93 to 2.07 Å. At a charge of 0, it has 1 O at 1.79 Å and 2 Ga at 2.16 to 2.25 Å, where O had 4 Ga at 1.93 to 2.07 Å (of which 2 Ga are now 2.21 to 2.97 Å away), and lies 0.9 Å off the site. At a charge of +2, it has 2 O at 1.72 Å, where O had 4 Ga at 1.93 to 2.07 Å (of which 4 Ga are now 2.20 to 3.36 Å away), and lies 1.2 Å off the site. At a charge of +4, it has 6 O at 1.78 to 1.82 Å, where O had 4 Ga at 1.93 to 2.07 Å (of which 4 Ga are now 2.42 to 3.90 Å away), and lies 2.1 Å off the site, and one O atom has moved 2.8 Å towards the defect's site. At a charge of +6, it has 6 O at 1.78 to 1.81 Å, where O had 4 Ga at 1.93 to 2.07 Å (of which 4 Ga are now 2.41 to 3.89 Å away), and lies 2.0 Å off the site, and one O atom has moved 2.8 Å towards the defect's site.", "At a charge of +5 the defect can capture a hole from the valence-band top, which frees 2.45 eV. The atoms then move, by 3.4 amu^½ Å in mass-weighted distance, and give 1.34 eV to phonons, so the emission peaks at 1.11 eV. Of that relaxation, 0.40 eV is the correction for the cell's size, mostly for the ions' polarisation beyond it. The motion and its forces are only those within the cell. By the forces that set off that motion, the phonons' mean energy is 46 meV, and so the Huang–Rhys factor is 29. That makes the band 0.58 eV wide at half its height in the cold, and 0.69 eV at 300 K. The two states' parabolas cross 0.23 eV up, which is the classical barrier to capture without light. Any error in HSE06's gap passes into these energies. This capture is at the level (+6/+5), 2.45 eV above the valence-band top and 2.19 eV below the conduction-band bottom. That isn't among the levels above, since the state at a charge of +5 misses being stable by 0.22 eV where it comes nearest. In that state, with one unpaired electron, it has 6 O at 1.80 Å, where O had 4 Ga at 1.93 to 2.07 Å (of which 4 Ga are now 2.42 to 3.89 Å away), and lies 2.1 Å off the site, and one O atom has moved 2.9 Å towards the defect's site. Stiff modes rule the phonons' mean energy, so the Huang–Rhys factor is a lower bound. The hole is taken from its band's edge, though by this method it first traps itself in this crystal, by 0.56 eV, which would lower the zero-phonon line by as much. In our tests of an earlier version of this method in GaN, emission peaks were 0.15 to 0.9 eV too low, or 4 to 26% of its gap.", "That near the conduction-band bottom, and at so high a charge, (0/−2) may not lie in the gap at all, given the error of the correction for the cell's size. At a charge of +6 the correction for the cell's size is 5.1 eV. It takes the charge as a point, and hasn't been tested here at so high a charge, so what rests on that state is less sure than usual.", "These further numbers aren't settled. A state at a charge of +1 isn't counted, since a carrier might trap itself more deeply. If it is counted, then by r²SCAN's own states, at +6, +5, +4, +3, +2, +1, 0, −1 and −2, the metastable (+2/+1) lies 0.34 eV below the conduction-band bottom. At a charge of +1 the search for a trapped electron found one that is bound by 0.72 eV, but only 20% of it lies on its leading atom. The distortion that traps the electron costs 1.34 eV, so that its light would peak at 2.57 eV.", "O₂ is taken as no richer than at 1000 K and 1 bar, and all else is at 0 K. With the Fermi level less than 2.00 eV above the valence-band top its energy is below zero, so it would form until it had pushed the Fermi level back.", "The size correction reaches 5.1 eV in the first supercell, so the energy at a charge of +6, +5, +4 and +3 is less sure. The level (0/−2) lies inside r²SCAN's own conduction band, and would leave the gap if it moved with that edge to HSE06's. HSE06 often makes so wide a gap too narrow, by a few tenths of an eV or, in the widest, by over 2 eV, so levels may lie further from one edge or both than is given, and one just inside the true gap may be missed. The edges' error also passes into the formation energies of charged states, and of those with a shallow or localised carrier.", "The chemical potentials rest on energies at 0 K in r²SCAN, by our DFT code, of the elements, the host and any competing phases, each relaxed within its symmetry and searched for lower magnetic states in small cells. Those phases were picked from lists of known and predicted crystals by earlier calculations and learned potentials' estimates, so one may have been missed. Unmeasured cells that seem to be only the host with a little of the guest weren't counted.", "The potentials depend on a compound of which our lists have no measured structure. If it isn't really so stable, the defect would usually cost less.", "By these energies, which may misrank them, this crystal lies at least 17 meV per atom above another form of its formula. Competing phases that are at least four fifths that formula were raised by as much for that part of their atoms, or that difference would count many times over.", "Between the charges +6 and +4 this Si's Bader charge changes by only 0.01 e, so the carriers that make that difference probably lie mostly on the host's atoms."], "on HSE06": ["Our DFT code then relaxed the perfect cell and nine of the defect's structures in HSE06, on the same lattice. The perfect cell's atoms hardly moved. The valence-band top and the gap of 4.64 eV are HSE06's by our DFT code for the crystal's own cell, whose atoms were relaxed likewise, but on a k-mesh and with its symmetry kept. That hardly changed the gap.", "At each structure's end our DFT code searched for a lower electronic state, with the net spin free. The atoms were held in that search, so it can miss a state that is lower only once they have moved. For the states that count it found none more than 0.03 eV lower.", "With r²SCAN, VASP also relaxed the states that are stable or nearly so in a larger supercell, of 190 atoms whose images lie 13.3 Å apart, and corrected them likewise. That changed their energies by +0.19 eV at +6, +0.13 eV at +5, +0.06 eV at +4, −0.01 eV at +3, −0.04 eV at +2, −0.11 eV at 0, −0.26 eV at −1 and −0.37 eV at −2. HSE06 wasn't run in that cell, and its energies at those charges are given the same changes. A still larger cell might move a level by up to as much again, either way. Any other charge takes the change of the nearest one that was repeated.", "As the Fermi level rises through the gap, the defect's charge seems to go from +6 to +4, then +2, then 0, then −2. (+6/+4) lies 2.39 eV above the valence-band top and 2.25 eV below the conduction-band bottom. It takes more than one electron at once (negative U), and there the charge +5 lies 0.30 eV higher. (+4/+2) lies 3.94 eV above the valence-band top and 0.69 eV below the conduction-band bottom. It takes more than one electron at once (negative U), and there the charge +3 lies 0.47 eV higher. (+2/0) isn't settled: at a charge of +1, the search for a trapped electron found, as its lowest, one that has at most a quarter of its orbital on any one atom, and whose depth this method can't give. Such a carrier can still be a small polaron that one atom shares with its neighbours. By r²SCAN or r²SCAN+rVV10, with the self-interaction taken out, most that we examined had over two thirds of their orbital on seven atoms. Whatever that state's energy, the charges +2 and 0 cross 4.07 eV above the valence-band top and 0.56 eV below the conduction-band bottom. The charge of 0 may not be stable at all, since the state at a charge of +1 may lie lower. (0/−2) lies 4.63 eV above the valence-band top and 0.01 eV below the conduction-band bottom. It takes more than one electron at once (negative U), and there the charge −1 lies 0.29 eV higher.", "Counting from the valence-band top, the study from r²SCAN's energies, in the same gap, has (+6/+4) at 2.23 eV; (+4/+2) at 3.84 eV; (+2/0) unsettled at 4.03 eV; (0/−2) at 4.64 eV.", "At a charge of −2, it has 4 Ga at 2.16 to 2.22 Å, where O had 4 Ga at 1.93 to 2.07 Å. At a charge of 0, it has 1 O at 1.78 Å and 2 Ga at 2.16 to 2.24 Å, where O had 4 Ga at 1.93 to 2.07 Å (of which 2 Ga are now 2.24 to 3.01 Å away), and lies 0.9 Å off the site. At a charge of +2, it has 2 O at 1.71 Å, where O had 4 Ga at 1.93 to 2.07 Å (of which 4 Ga are now 2.22 to 3.36 Å away), and lies 1.2 Å off the site. At a charge of +4, it has 6 O at 1.77 to 1.81 Å, where O had 4 Ga at 1.93 to 2.07 Å (of which 4 Ga are now 2.42 to 3.90 Å away), and lies 2.1 Å off the site, and one O atom has moved 2.8 Å towards the defect's site. At a charge of +6, it has 6 O at 1.78 to 1.81 Å, where O had 4 Ga at 1.93 to 2.07 Å (of which 4 Ga are now 2.42 to 3.89 Å away), and lies 2.0 Å off the site, and one O atom has moved 2.8 Å towards the defect's site.", "The defect's own relaxation in HSE06 gained 0.04 eV at +6, 0.03 eV at +5, 0.04 eV at +4, 0.04 eV at +3, 0.05 eV at +2, 0.04 eV at 0, 0.03 eV at −1 and 0.04 eV at −2.", "The following capture's numbers are only for information, and aren't settled, since one of its two states isn't counted as stable. At a charge of +5 the defect can capture an electron from the conduction-band bottom, which frees 2.56 eV. The atoms then move, by 5.3 amu^½ Å in mass-weighted distance, and give 1.44 eV to phonons, so the emission peaks at 1.11 eV. Of that relaxation, 0.28 eV is the correction for the cell's size, mostly for the ions' polarisation beyond it. The motion and its forces are only those within the cell. By the forces that set off that motion, the phonons' mean energy is 37 meV, and so the Huang–Rhys factor is 39. That makes the band 0.54 eV wide at half its height in the cold, and 0.69 eV at 300 K. The two states' parabolas cross 0.22 eV up, which is the classical barrier to capture without light. Any error in HSE06's gap passes into these energies. This capture is at the level (+5/+4), 2.08 eV above the valence-band top and 2.56 eV below the conduction-band bottom. That isn't among the levels above, since the state at a charge of +5 misses being stable by 0.30 eV where it comes nearest. In that state, with one unpaired electron and 41% of the atoms' spin on two Ga, it has 6 O at 1.79 Å, where O had 4 Ga at 1.93 to 2.07 Å (of which 4 Ga are now 2.42 to 3.90 Å away), and lies 2.1 Å off the site, and one O atom has moved 2.8 Å towards the defect's site.", "That near the conduction-band bottom, and at so high a charge, (0/−2) may not lie in the gap at all, given the error of the correction for the cell's size. At a charge of +6 the correction for the cell's size is 4.1 eV. It takes the charge as a point, and hasn't been tested here at so high a charge, so what rests on that state is less sure than usual.", "These further numbers aren't settled. A state at a charge of +1 isn't counted, since a carrier is held only weakly or loosely, and a distortion that wasn't calculated might trap it. If it is counted, then by HSE06's own states, at +6, +5, +4, +3, +2, +1, 0, −1 and −2, the metastable (+2/+1) lies 0.21 eV below the conduction-band bottom, and the uncounted state at a charge of +1 misses being stable by 0.36 eV.", "HSE06 often makes so wide a gap too narrow, by a few tenths of an eV or, in the widest, by over 2 eV, so levels may lie further from one edge or both than is given, and one just inside the true gap may be missed."], "on DD-RSH-CAM": ["Our DFT code then relaxed the perfect cell and nine of the defect's structures in DD-RSH-CAM, on the same lattice. The perfect cell's atoms moved by up to 0.01 Å, which gained 0.00 eV, and the defect's structures were given the same moves beforehand. The valence-band top and the gap of 5.89 eV are DD-RSH-CAM's by our DFT code for the crystal's own cell, whose atoms were relaxed likewise, but on a k-mesh and with its symmetry kept. That hardly changed the gap. DD-RSH-CAM's share of exact exchange falls from 100% at short range to 25% at long range, which is the inverse of the crystal's electronic permittivity, and is half way between at 0.3 Å.", "At each structure's end our DFT code searched for a lower electronic state, with the net spin free. The atoms were held in that search, so it can miss a state that is lower only once they have moved. For the states that count it found none more than 0.03 eV lower.", "With r²SCAN, VASP also relaxed the states that are stable or nearly so in a larger supercell, of 190 atoms whose images lie 13.3 Å apart, and corrected them likewise. That changed their energies by +0.19 eV at +6, +0.13 eV at +5, +0.06 eV at +4, −0.01 eV at +3, −0.04 eV at +2, −0.11 eV at 0, −0.26 eV at −1 and −0.37 eV at −2. DD-RSH-CAM wasn't run in that cell, and its energies at those charges are given the same changes. A still larger cell might move a level by up to as much again, either way. Any other charge takes the change of the nearest one that was repeated.", "As the Fermi level rises through the gap, the defect's charge seems to go from +6 to +4, then +2, then 0, then −2. (+6/+4) lies 3.38 eV above the valence-band top and 2.51 eV below the conduction-band bottom. It takes more than one electron at once (negative U), and there the charge +5 lies 0.24 eV higher. (+4/+2) lies 4.85 eV above the valence-band top and 1.04 eV below the conduction-band bottom. It takes more than one electron at once (negative U), and there the charge +3 lies 0.56 eV higher. (+2/0) isn't settled: at a charge of +1, the search for a trapped electron found, as its lowest, one that has at most a quarter of its orbital on any one atom, and whose depth this method can't give. Such a carrier can still be a small polaron that one atom shares with its neighbours. By r²SCAN or r²SCAN+rVV10, with the self-interaction taken out, most that we examined had over two thirds of their orbital on seven atoms. Whatever that state's energy, the charges +2 and 0 cross 5.03 eV above the valence-band top and 0.86 eV below the conduction-band bottom. The charge of 0 may not be stable at all, since the state at a charge of +1 may lie lower. (0/−2) lies 5.57 eV above the valence-band top and 0.32 eV below the conduction-band bottom. It takes more than one electron at once (negative U), and there the charge −1 lies 0.29 eV higher.", "Counting from the valence-band top, the study from r²SCAN's energies, in HSE06's gap of 4.6 eV, has (+6/+4) at 2.23 eV; (+4/+2) at 3.84 eV; (+2/0) unsettled at 4.03 eV; (0/−2) at 4.64 eV. That puts (+6/+4) 2.41 eV, (+4/+2) 0.79 eV and (0/−2) 0.00 eV below HSE06's conduction-band bottom.", "At a charge of −2, it has 4 Ga at 2.18 to 2.22 Å, where O had 4 Ga at 1.93 to 2.07 Å. At a charge of +2, it has 2 O at 1.69 Å, where O had 4 Ga at 1.93 to 2.07 Å (of which 4 Ga are now 2.23 to 3.37 Å away), and lies 1.2 Å off the site. At a charge of +4, it has 6 O at 1.76 to 1.80 Å, where O had 4 Ga at 1.93 to 2.07 Å (of which 4 Ga are now 2.42 to 3.91 Å away), and lies 2.1 Å off the site, and one O atom has moved 2.8 Å towards the defect's site. At a charge of +6, it has 6 O at 1.77 to 1.80 Å, where O had 4 Ga at 1.93 to 2.07 Å (of which 4 Ga are now 2.41 to 3.90 Å away), and lies 2.1 Å off the site, and one O atom has moved 2.8 Å towards the defect's site.", "The defect's own relaxation in DD-RSH-CAM gained 0.12 eV at +6, 0.10 eV at +5, 0.12 eV at +4, 0.10 eV at +3, 0.12 eV at +2, 0.09 eV at 0, 0.07 eV at −1 and 0.09 eV at −2.", "The following capture's numbers are only for information, and aren't settled, since one of its two states isn't counted as stable. At a charge of +4 the defect can capture a hole from the valence-band top, which frees 3.14 eV. The atoms then move, by 5.5 amu^½ Å in mass-weighted distance, and give 1.76 eV to phonons, so the emission peaks at 1.39 eV. Of that relaxation, 0.40 eV is the correction for the cell's size, mostly for the ions' polarisation beyond it. The motion and its forces are only those within the cell. By the forces that set off that motion, the phonons' mean energy is 43 meV, and so the Huang–Rhys factor is 41. That makes the band 0.65 eV wide at half its height in the cold, and 0.78 eV at 300 K. The two states' parabolas cross 0.27 eV up, which is the classical barrier to capture without light. Any error in DD-RSH-CAM's gap passes into these energies. This capture is at the level (+5/+4), 3.14 eV above the valence-band top and 2.75 eV below the conduction-band bottom. That isn't among the levels above, since the state at a charge of +5 misses being stable by 0.24 eV where it comes nearest. In that state, with one unpaired electron and 41% of the atoms' spin on two Ga, it has 6 O at 1.78 Å, where O had 4 Ga at 1.93 to 2.07 Å (of which 4 Ga are now 2.41 to 3.90 Å away), and lies 2.1 Å off the site, and one O atom has moved 2.8 Å towards the defect's site.", "At a charge of +6 the correction for the cell's size is 4.1 eV. It takes the charge as a point, and hasn't been tested here at so high a charge, so what rests on that state is less sure than usual.", "These further numbers aren't settled. A state at a charge of +1 isn't counted, since a carrier is held only weakly or loosely, and a distortion that wasn't calculated might trap it. If it is counted, then by DD-RSH-CAM's own states, at +6, +5, +4, +3, +2, +1, 0, −1 and −2, the metastable (+2/+1) lies 0.49 eV below the conduction-band bottom, and the uncounted state at a charge of +1 misses being stable by 0.37 eV.", "In our tests on oxides of Zn, Cd or main-group metals, DD-RSH-CAM's gap was usually wider than the measured one, in nine of them by 0.7 eV on average. So this gap may be too wide, and levels may lie nearer one edge or both than is given."]}, "run_times": ["HSE06 single point, with a search for lower states, in our DFT code, 2 runs (80 atoms): 189 to 212 s each on 8 vCPUs (AMD EPYC, Intel Xeon).", "HSE06 relaxation, with a search for lower states, in our DFT code, 10 runs (80 atoms): 111 to 1,003 s each on 8 vCPUs (AMD EPYC, Intel Xeon).", "HSE06 band edges of the host in our DFT code (10 atoms): 11 s on 16 vCPUs (AMD EPYC).", "HSE06 relaxation of the host's own cell in our DFT code (10 atoms): 19 s on 8 vCPUs (AMD EPYC).", "DD-RSH-CAM single point, with a search for lower states, in our DFT code, 2 runs (80 atoms): 341 to 1,163 s each on 8 vCPUs (AMD EPYC, Intel Xeon).", "DD-RSH-CAM relaxation, with a search for lower states, in our DFT code, 10 runs (80 atoms): 235 to 4,288 s each on 8 vCPUs (AMD EPYC, Intel Xeon).", "DD-RSH-CAM band edges of the host in our DFT code (10 atoms): 16 s on 16 vCPUs (AMD EPYC).", "DD-RSH-CAM relaxation of the host's own cell in our DFT code (10 atoms): 51 s on 8 vCPUs (AMD EPYC).", "DD-RSH-CAM band edges of the host in our DFT code (10 atoms): 34 s on 8 vCPUs (AMD EPYC).", "HSE06 single point of a reference in our DFT code, 2 runs (2 atoms): 10 to 11 s each on 8 vCPUs (AMD EPYC).", "r²SCAN single point, with a search for lower states, in our DFT code, 6 runs (80 atoms): 33 to 228 s each on 8 vCPUs (AMD EPYC, Intel Xeon).", "r²SCAN single point of a reference in our DFT code, 2 runs (2 atoms): 3 to 9 s each on 8 vCPUs (AMD EPYC).", "G₀W₀ of the host in our DFT code (10 atoms): 5 s on 16 vCPUs (AMD EPYC).", "G₀W₀ of a doped supercell in our DFT code, 2 runs (80 atoms): 102 to 360 s each on 16 vCPUs (Intel Xeon)."]}